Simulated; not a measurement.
{"formula": "CdZnTe2", "space_group": "P3m1", "property": "point defect", "of": {"defect": "Cd vacancy"}, "method": {"name": "r²SCAN+rVV10 supercell at one k-point, searched from several starting structures in PBEsol, corrected for its size, and set against HSE06's band edges", "program": "VASP 6.6.1, with our DFT code for the band edges and the permittivity, and pydefect 0.10.1 for the correction"}, "notes": ["Charges from +4 to −2 were calculated, in a supercell of 48 atoms whose images lie 11.5 Å apart. There, at one mean-value k-point, away from Γ, VASP relaxed 29 defect structures with PBEsol, and then, with r²SCAN+rVV10, the best at each charge that the defect held. A relaxation stops, often at its first step in the second functional, once it is predicted to gain under 4 meV more in the first or 8 meV in the second, and that gain is counted. One that runs out of steps may have up to 50 meV left. The size correction (after Kumagai and Oba) uses a static permittivity of 10.1 to 10.5 by axis.", "The remaining notes are on the crystal's structure and ground state.", "The gap in r²SCAN+rVV10 is typically 20 to 30% too narrow, by our tests.", "With spin–orbit coupling a gap in r²SCAN+rVV10 is usually too narrow, so it needn't be nearer the real one than the gap without."], "caution": "Some of these results are doubtful; see the notes after them.", "values": {"host_band_gap_eV": 1.69, "stable_charges": [0, -1, -2], "transition_levels": [{"charges": "0/-1", "above_valence_band_eV": 0.0, "below_conduction_band_eV": 1.69, "kind": "probably a shallow acceptor"}, {"charges": "-1/-2", "above_valence_band_eV": 0.43, "below_conduction_band_eV": 1.26}], "formation_energy_with_fermi_level_at_valence_band_top_eV": {"+2": 2.08, "0": 1.88, "-1": 1.89, "-2": 2.31}, "formation_energy_with_fermi_level_in_mid_gap_eV": 0.63, "growth_for_these_energies": {"favours_the_defect": "most", "chemical_potentials_from_elements_at_0_K_eV": {"Cd": -1.03}, "in_equilibrium_with": ["the phases into which the crystal would decompose, in its place", "elemental Te", "solid CdTe from the Materials Project"]}, "opposite_growth": {"chemical_potentials_from_elements_at_0_K_eV": {"Cd": 0.0}, "in_equilibrium_with": ["the phases into which the crystal would decompose, in its place", "elemental Cd"], "adds_to_formation_energy_eV": 1.03}, "unpaired_electrons": {"0": null, "-1": 1, "-2": 0}}, "structure": {"cell": {"a": 4.434, "c": 7.355}, "sites": [["Cd", "1a", 0, 0, 0], ["Zn", "1b", "1/3", "2/3", 0.4924], ["Te", "1a", 0, 0, 0.3819], ["Te", "1b", "1/3", "2/3", 0.8508]], "relaxed_in": "r²SCAN+rVV10", "starting_structure": "a calculated one from the Alexandria database"}, "ground_state": {"method": "r²SCAN+rVV10", "program": "our DFT code", "energy_above_hull_meV_per_atom": 25, "magnetic_order": "none"}, "notes_on_the_results": {"notes": ["Aligned by the mean electrostatic potential, HSE06's valence-band top lies 0.23 eV below r²SCAN+rVV10's, and its conduction-band bottom 0.22 eV above r²SCAN+rVV10's, whose gap is 1.24 eV with the supercell's settings. These values leave out spin–orbit coupling, which narrows the ground state's gap by 0.27 eV. Unless it is said below, a deep level stays put while those edges move, so its depth changes by that edge's shift.", "No positive state was found to be stable in the gap (though the crossing (+2/0) lies only 0.10 eV inside the valence band). At a charge of 0 and −1 the hole has a wide orbital made of the band's own states, so that hole's energy is counted from the valence-band top, and moves with it from r²SCAN to HSE06.", "At a charge of −2, its 4 nearest Te (at first 2.79 Å away) move about 0.3 Å inwards. At a charge of −1, with one unpaired electron, its 4 nearest Te (at first 2.79 Å away) move by 0.2 to 0.4 Å inwards. At a charge of 0, its 4 nearest Te (at first 2.79 Å away) move by 0.2 to 0.4 Å inwards.", "At a charge of +2 it or the atoms near it can rearrange, but the best such structure that was found misses being stable by 0.20 eV where it comes nearest: one Te atom nearby moves 3.3 Å, into the empty site, and then has 3 Te at 2.87 to 2.97 Å.", "These energies put the crystal 25 meV per atom above its competing phases of other formulas, which is within the functional's error, so it is taken as level with them, which narrows the chemical potentials' range or fixes them.", "The following capture's numbers are only for information, and aren't settled, since a carrier has a wide orbital, which so small a cell confines. At a charge of −1 the defect can capture an electron from the conduction-band bottom, which frees 1.26 eV. The atoms then move, by 2.5 amu^½ Å in mass-weighted distance, and give 0.11 eV to phonons, so the emission peaks at 1.15 eV. Of that relaxation, 0.05 eV is the correction for the cell's size, mostly for the ions' polarisation beyond it. The motion and its forces are only those within the cell. They relax too little within the cell for the phonons' energy to be told from noise, but by a classical estimate the band is 0.18 eV wide at half its height at 300 K. As it came, that energy is 17 meV, for a Huang–Rhys factor of 6.6, which is only for information. The two states' parabolas cross 2.9 eV up, which is the classical barrier to capture without light. Any error in HSE06's gap passes into these energies.", "At a charge of 0 or above, the vacancy's holes can bond the anions around it in many ways. So further starting structures brought those anions together, or moved one towards the empty site. The most promising new structures, if any, were also relaxed in r²SCAN+rVV10, and count where it finds them clearly lower. A still lower one isn't ruled out. The spin isn't settled, since with two unpaired electrons the charge of 0 lies only about 0.04 eV higher than with none.", "These numbers aren't settled, and are only for information. With the Fermi level at the valence-band top, the formation energy came out at 2.10 eV at a charge of +1.", "With the Fermi level at the valence-band top, the formation energy is 2.99 eV at a charge of +4 and 2.32 eV at +3. By these runs those charges are never stable, and in a larger cell the defect may not keep them.", "With the Fermi level less than 0.53 eV below the conduction-band bottom its energy is below zero, so it would form until it had pushed the Fermi level back.", "The level (0/−1) is probably shallow, since nearly all of its depth is the correction for the cell's size. Each charge's spin was chosen at a k-point that splits degenerate levels, and in PBEsol unless another came close there, so a higher one may be the true one. Only the nearest neighbours are listed, so longer bonds may be left out.", "The remaining notes are on the crystal's structure and ground state.", "Another structure of this formula, one from the Materials Project in space group I-42d, lies 22 meV per atom below the crystal."], "on_the_method": {"known_error": "This sort of defect wasn't checked systematically, but donors' levels deeper than 0.1 eV were 0.4 eV from measured ones on average, and anion vacancies' 0.6 eV; formation energies were 0.5 eV off for Schottky and Frenkel pairs, nearly all in halides, and a like calculation of neutral oxygen vacancies was 0.8 eV off."}}, "run_times": {"this_property": ["Our DFT code, r²SCAN single point, 2 runs (4 atoms): 3 s (75 k-points) and 6 s (375 k-points) on 4 vCPUs (AMD EPYC).", "Our DFT code, r²SCAN single point with band energies, 2 runs (4 atoms, 75 k-points): 4 s (bands at 7 k-points) and 7 s (bands at 68 k-points) on 4 vCPUs (AMD EPYC).", "Our DFT code, HSE06 single point (4 atoms, 144 k-points): 20 s on 16 vCPUs (AMD EPYC).", "Our DFT code, r²SCAN single point with band energies (4 atoms, 196 k-points, bands at 4 k-points): 6 s on 4 vCPUs (AMD EPYC).", "Our DFT code, r²SCAN DFPT Γ-point phonons, permittivity and Born charges with their ground state (4 atoms, 240 k-points, 756-point k-mesh for the density and further k-points of its own for the field's response): 38 s on 16 vCPUs (AMD EPYC).", "pydefect, finite-size charge corrections, 31 runs: 2 to 3 s each on 4 vCPUs (AMD EPYC), summing to 72 s.", "Its runs, timed or not, include those on the perfect crystal, and any on an element, but not those behind its hull of competing phases."]}}